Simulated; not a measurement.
{"formula": "Pd8Si2S", "space_group": "C2/m", "property": "orbital make-up of the electronic states", "method": {"name": "r²SCAN, with Löwdin's projections of the states", "program": "our DFT code", "known_error": "In our tests on 61 crystals, our DFT code and VASP agreed within 0.05 eV on a centre and 1 point on a share nine times in ten, but another choice of orbitals often changes a share by 10 to 60% of itself, and typically moves a centre by 0.1 eV, or by 0.3 for an early metal's d and 0.7 for a metal's p."}, "notes": ["Our DFT code projects the states on free atoms' orbitals, made orthogonal by Löwdin's method, and our own script averages over energy, so counts and shares are approximate.", "A shell's centre is the mean energy of the middle 80% of its filled states, over all its element's atoms, and its marks are the means around their 10% and 90% points. Its count includes its share of the bonds, so a formally empty shell has one too.", "Energies are from the Fermi level, and states are counted down to −12 eV, or −17 for Si 3p and S 3p. A shell may have gaps between its marks, so its centre is a mean and needn't be a level. Weight in a distant band can pull a mark far out, and the centre too.", "Densities of states are of both spins, and are converged to about 5%, except beside narrow peaks and in dips. Those at the Fermi level are averaged over about 0.1 eV, so beside a steep edge they take in its tail.", "The rest of the states lies in shells that aren't named, such as most elements' outer s, or in no orbital, as between the atoms. Most metals' empty p shells aren't projected on, so their neighbours' counts and shares take in part of that weight."], "values": {"filled_shells": {"Pd 4d": {"electrons_per_atom": 9.3, "centre_eV": -3.16, "lower_mark_eV": -5.5, "upper_mark_eV": -1.3}, "Si 3p": {"electrons_per_atom": 2.6, "centre_eV": -4.75, "lower_mark_eV": -6.5, "upper_mark_eV": -1.1}, "S 3p": {"electrons_per_atom": 4.4, "centre_eV": -5.45, "lower_mark_eV": -7.0, "upper_mark_eV": -1.0}}, "states_at_the_fermi_level_per_eV_per_atom": 0.35, "mean_states_per_eV_per_atom_in_ranges_from_the_fermi_level": {"−1.5 to 0 eV": 0.8, "−0.3 to 0 eV": 0.41, "0 to 0.3 eV": 0.36, "0 to 1.5 eV": 0.31}, "shares_at_the_fermi_level_percent": {"Pd 4d": 54, "Si 3p": 16, "S 3p": 13, "the rest": 17}, "states_at_the_fermi_level_per_eV_per_atom_of_its_element": {"Pd 4d": 0.26, "Si 3p": 0.31, "S 3p": 0.52}}, "structure": {"cell": {"a": 14.679, "b": 3.942, "c": 5.823, "beta": 107.39}, "sites": [["Pd", "4i", 0.0923, 0, 0.4629], ["Pd", "4i", 0.1717, 0, 0.9696], ["Pd", "4i", 0.2932, 0, 0.6794], ["Pd", "4i", 0.4668, 0, 0.2211], ["Si", "4i", 0.3184, 0, 0.3013], ["S", "2a", 0, 0, 0]], "relaxed_in": "r²SCAN", "starting_structure": "a calculated one from the Alexandria database"}, "ground_state": {"method": "r²SCAN", "program": "our DFT code", "energy_above_hull_meV_per_atom": 53, "magnetic_order": "none"}, "notes_on_the_results": {"notes": ["Within 1.5 eV of the Fermi level the density of states, per eV and atom and averaged over about 0.1 eV, is highest (1.75) at −1.40 eV. Within 1.5 eV of the Fermi level it is lowest (0.21) at +0.90 eV."]}, "run_times": {"this_property": ["Our DFT code, r²SCAN single point with density of states (11 atoms, 567 k-points, 3,468-point k-mesh for the density of states): 64 s on 16 vCPUs (AMD EPYC)."]}}